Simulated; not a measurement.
{"formula": "Er2Pd2Pb", "space_group": "P4/mbm", "property": "optical response and colour of a metal", "method": {"name": "r²SCAN", "program": "our DFT code", "known_error": "In our tests on 21 metals, its reflectance near 633 nm missed the measured one by 4 percentage points in the median, but by 19 to 28 in copper, TiN and AuAl₂, and in an earlier test by 38 in VN."}, "notes": ["The spectrum is that of independent particles, without local fields or spin–orbit coupling. The free electrons' damping isn't calculated, but taken as 0.1 eV. The transitions between bands are smeared by 0.1 eV, and their lifetimes, which would smooth peaks and dips, are left out.", "A reflectance is a flat surface's at normal incidence, and the colour is that of its mirror reflection in daylight. They and ε are means over polarisations. The film is free-standing and has that mean ε, and the sunlight is AM1.5G. The sphere is far smaller than the wavelength, and a value for a range is a mean over photon energy.", "The 4f electrons of Er are held in the core, so every transition from or to them is missing.", "The lowest plasmon is taken as the first energy at which ε₁ rises through zero with an ε₂ under 2, or under 5 if that zero is sharp. The strongest peak of energy loss can lie far higher. Over 8 eV ε₁ often grazes zero, so the plasmon can be many eV wide, and another zero could have counted. Its energy hasn't been tested against measurement.", "The remaining notes are on the crystal's structure and ground state.", "Er is calculated as trivalent, with its 4f electrons held in the core, so their moment and levels are left out. Its PAW file is pslibrary's, regenerated with an added f projector that was set by agreement with VASP.", "The ground state's values with spin–orbit coupling are our DFT code's without it, plus the changes that VASP finds in r²SCAN, since our DFT code can't add it with our PAW files that hold 4f electrons in the core."], "structure": {"cell": {"a": 7.789, "c": 3.572}, "sites": [["Er", "4g", 0.1714, 0.6714, 0], ["Pd", "4h", 0.3744, 0.8744, 0.5], ["Pb", "2b", 0, 0, 0.5]], "relaxed_in": "r²SCAN", "starting_structure": "a measured one from the Crystallography Open Database"}, "values": {"unscreened_plasma_energy_of_free_electrons_eV": 4.5, "least_unscreened_plasma_energy_over_polarisations_eV": 3.77, "polarisation_of_plasmon_and_onset": "along c", "lowest_plasmon_eV": 13.32, "interband_onset_eV": null, "reflectance_percent": {"450 nm": 52, "550 nm": 51, "633 nm": 53, "650 nm": 53}, "permittivity_at_633_nm": {"ε1": -0.61, "ε2": 18}, "interband_ε2": {"0.5 eV": 48, "0.75 eV": 44, "1 eV": 42, "1.25 eV": 25, "1.5 eV": 18, "2 eV": 18, "3 eV": 14, "5 eV": 6.5}, "plasmonic_quality_−ε1/ε2_at_633_nm": 0.03, "colour_CIELAB": {"L*": 77, "a*": 1, "b*": -1, "C*": 1}, "sunlight_absorbed_by_an_opaque_piece_percent": 40, "daylight_through_a_10_nm_film_percent": 25, "width_of_hyperbolic_range_eV": 0.0, "absorption_of_a_small_sphere_in_water_um2_per_um3": {"400 to 700 nm": 16, "700 to 1350 nm": 5.7}, "mean_interband_ε2_from_800_to_2500_nm": 35}, "ground_state": {"method": "r²SCAN", "program": "our DFT code", "energy_above_hull_meV_per_atom": 0, "magnetic_order_without_4f_moments": "none"}, "notes_on_the_results": {"notes": ["The free electrons' plasma energy is 4.50 eV (3.8 across c and 5.7 along c). The plasmon is given for light polarised along c, where the crystal conducts best. With the transitions between bands, the lowest plasmon lies at 13.32 eV, where that polarisation's ε₁ rises through zero and ε₂, with the free electrons' part, is 0.85.", "For light polarised along c, the ε₂ of the transitions between bands is already over 1 at 0.3 eV, the lowest energy that is looked at, so no onset is given. A clear window, in which it stays under 1 just above the plasmon, is looked for only where the plasmon lies under 5 eV.", "At 633 nm, by axis, ε is 0.13 + 19i across c and −2.1 + 16i along c.", "The absorption of a small sphere of it in water has no strong, clear peak between 0.5 and 5 eV, but rises to 79 μm² per μm³ by 5 eV. The sphere's plasmon needs ε₁ near −3.5 and a small ε₂.", "From 1.93 eV to 2.56 eV, ε₁ is negative for one polarisation and positive for another, and that is the widest of several such stretches. But to count as hyperbolic it has to be larger in size than ε₂ in both, and no such range is 0.05 eV wide. Within that stretch it comes nearest at 2.40 eV, where ε is 1.7 + 18i across c and −4.0 + 16i along c."]}, "run_times": {"this_property": ["Our DFT code, r²SCAN single point with independent-particle optics (10 atoms, 256 k-points, 102 empty bands): 52 min on 4 vCPUs (AMD EPYC)."]}}